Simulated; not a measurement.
{"material": "amorphous Ge₃₉Sb₁₀Te₅₁", "family": "selector and phase-change alloys", "design": {"base": "Te", "second": "Ge", "second_percent": 39, "third": "Sb", "third_percent": 10, "fourth": null, "fourth_percent": 0}, "nominal_atomic_percent": {"Ge": 39.0, "Sb": 10.0, "Te": 51.0}, "method": "One cell of this glass, which learned potentials quenched from the melt and DFT then relaxed. One cell's values scatter about the glass's. The melts were cooled under a load, which was chosen to bring six trial glasses near their measured densities. So fast a quench leaves more disorder than a real glass has, and the composition may really crystallise or unmix. VASP then calculated the cells in r²SCAN+rVV10 at one k-point, without spin. A cell counts as relaxed if no force is over 0.15 eV/Å. A learned potential proposes how the ions follow a strain or a field, and directions in which it slides are pinned. That can leave one cell's modulus a fifth too high. The moduli are Voigt's averages, an upper bound. Neighbours are counted within 0.4 Å of the sum of their covalent radii but not across four-membered rings, and their means are over the atoms. The mean bond length averages each kind of bond's median. The formation energy is from the elements' crystals and molecules, whose runs had their own cutoff and k-meshes, with no correction. The electrons' responses are plain r²SCAN's. The spectrum is of independent electrons on a finer mesh, with the empty bands raised by HSE06's shift. Tauc's line is fitted where α is 100,000 to 400,000 per cm. The index is at 1550 nm, from that spectrum alone. The index leaves out the defects' absorption, below the Tauc gap or under 0.25 eV in r²SCAN. A nearly gapless cell's index can be a fifth from the others'.", "check_against_measurements": {"summary": "Against measurements on chalcogenide films and glasses, this method's mean error, and its root-mean-square error in a change, were: density 3% low and 4% (32 cases, and 1 with no value); Young's modulus 14% low and 20% (32 cases); index 7% high and 11% (18 cases); dielectric constant κ 4% high and 24% (8 cases, and 2 with no value); Tauc gap 22% low and 29% (27 cases). Over amorphous materials of all sorts, they were 1% high and 2% for 50 bond lengths, and 1% high and 13% for 53 coordination numbers. Between like materials the Tauc gap did no better than predicting no change. There were too few cases to judge dielectric constant κ. No formation energy or thermal conductivity was compared.", "properties": {"density": {"bar": "met", "least_change_taken_as_resolved": "10%"}, "Young's modulus": {"bar": "missed, with an error in a change of 20%, against a bar of 13% and 44% for predicting no change", "least_change_taken_as_resolved": "22%"}, "refractive index": {"bar": "missed, with an error in a change of 11%, against a bar of 3.5% and 22% for predicting no change", "least_change_taken_as_resolved": "13%"}, "mean bond length": {"bar": "missed, with an error in a change of 2.7% among films, against a bar of 2% and 22% for predicting no change", "least_change_taken_as_resolved": "4%"}, "mean coordination number": {"bar": "missed, with an error in a change of 13% (15% among films), against a bar of 10% and 69% for predicting no change", "least_change_taken_as_resolved": "17%"}}, "failed": {"Tauc gap, between like materials": "an error in a change of 29%, against a bar of 9% and 24% for predicting no change"}}, "atoms_in_the_cell": {"Ge": 39, "Sb": 10, "Te": 51}, "density_g_per_cm3": 5.692, "youngs_modulus_gpa": 26.411, "mean_coordination": 2.9, "mean_bond_length_angstrom": 2.758, "formation_energy_ev_per_atom": 0.055, "bulk_modulus_gpa": 23.835, "shear_modulus_gpa": 10.04, "failures": [], "structure_from_the_learned_potential": {"cubic_cell_side_angstrom": 14.423, "positions_angstrom": {"Ge": [[9.714, 14.31, 5.816], [14.267, 7.001, 3.09], [14.048, 1.779, 7.206], [4.57, 4.492, 0.406], [7.079, 11.387, 9.565], [0.701, 3.956, 10.244], [6.272, 5.659, 7.07], [0.357, 11.354, 6.644], [10.503, 8.419, 0.328], [3.214, 9.48, 1.972], [13.327, 11.66, 8.781], [13.817, 10.126, 12.338], [8.706, 3.549, 13.533], [7.302, 3.588, 11.43], [5.774, 11.199, 13.644], [10.791, 12.914, 11.228], [1.409, 8.64, 12.898], [13.311, 13.935, 4.181], [4.318, 7.205, 6.968], [3.616, 11.59, 12.367], [1.13, 2.421, 14.251], [2.888, 9.327, 4.533], [12.211, 6.882, 8.96], [4.189, 0.688, 1.559], [0.194, 14.281, 11.394], [12.034, 11.724, 3.935], [4.813, 7.224, 13.761], [13.243, 3.317, 3.351], [11.543, 5.007, 0.68], [0.36, 5.478, 6.455], [11.907, 0.701, 0.125], [4.145, 3.477, 4.648], [12.184, 8.357, 11.182], [1.536, 7.812, 9.356], [7.861, 5.897, 5.152], [12.152, 11.384, 1.284], [9.667, 9.56, 6.718], [3.569, 1.818, 11.596], [7.125, 9.492, 6.489]], "Sb": [[7.477, 2.575, 2.859], [9.792, 7.482, 12.333], [6.0, 1.458, 10.519], [4.196, 12.713, 6.423], [7.394, 13.925, 12.125], [8.156, 11.408, 3.051], [2.274, 13.355, 2.724], [9.756, 6.53, 2.047], [7.807, 6.396, 9.153], [7.688, 2.046, 7.441]], "Te": [[5.494, 1.045, 4.241], [0.931, 11.225, 10.446], [9.967, 9.373, 4.048], [2.235, 6.511, 4.508], [14.262, 10.181, 4.331], [2.75, 0.152, 13.429], [12.558, 14.161, 9.525], [6.503, 13.214, 0.718], [14.196, 0.667, 1.983], [10.148, 6.887, 7.208], [9.03, 3.498, 5.401], [5.209, 3.36, 7.589], [14.135, 4.9, 1.109], [3.737, 8.89, 11.674], [13.326, 2.083, 12.597], [1.063, 2.993, 5.29], [9.071, 3.646, 9.416], [9.573, 10.923, 0.507], [2.783, 10.425, 7.396], [7.009, 12.125, 6.491], [2.793, 4.104, 12.675], [6.209, 2.381, 0.072], [4.467, 11.854, 3.758], [13.961, 8.154, 7.501], [4.773, 12.654, 10.108], [8.7, 13.628, 9.521], [10.778, 2.753, 1.71], [2.371, 5.309, 8.531], [13.026, 8.873, 0.796], [0.174, 6.731, 11.552], [11.174, 12.198, 6.512], [5.51, 8.377, 4.711], [2.255, 7.355, 0.629], [5.726, 5.636, 11.124], [7.624, 10.225, 12.032], [0.955, 13.882, 5.922], [11.196, 4.982, 12.487], [11.973, 1.475, 5.364], [9.806, 0.972, 12.553], [2.911, 3.187, 2.104], [13.094, 12.475, 13.414], [12.385, 5.744, 4.544], [1.832, 1.402, 9.611], [12.889, 4.208, 8.615], [6.083, 5.036, 3.26], [9.667, 13.826, 3.131], [7.832, 6.117, 14.398], [11.153, 10.342, 9.679], [5.751, 9.268, 1.034], [1.932, 11.376, 0.711], [5.904, 8.814, 8.706]]}}, "structure_relaxed_by_dft": {"cubic_cell_side_angstrom": 14.55, "positions_angstrom": {"Ge": [[9.81, 14.527, 5.693], [14.389, 7.133, 3.225], [14.143, 1.75, 7.259], [4.594, 4.521, 0.541], [7.128, 11.209, 9.728], [0.671, 3.939, 10.273], [6.342, 5.581, 7.011], [0.322, 11.445, 6.667], [10.576, 8.628, 0.238], [3.221, 9.547, 2.044], [13.47, 11.804, 8.855], [13.941, 10.245, 12.422], [8.732, 3.645, 13.751], [7.326, 3.73, 11.641], [5.812, 11.297, 13.813], [10.888, 13.195, 11.261], [1.415, 8.758, 13.073], [13.351, 13.98, 4.083], [4.299, 7.023, 6.886], [3.661, 11.757, 12.541], [1.096, 2.59, 14.335], [2.832, 9.355, 4.638], [12.263, 6.818, 9.155], [4.236, 0.636, 1.553], [0.192, 14.447, 11.491], [11.964, 11.671, 4.064], [4.862, 7.391, 13.877], [13.444, 3.384, 3.304], [11.693, 5.203, 0.645], [0.422, 5.416, 6.592], [12.053, 0.733, 0.134], [4.293, 3.181, 4.616], [12.361, 8.529, 11.23], [1.583, 7.797, 9.548], [7.951, 5.937, 5.123], [12.457, 11.548, 1.327], [9.643, 9.637, 6.844], [3.562, 1.874, 11.708], [7.07, 9.514, 6.487]], "Sb": [[7.607, 2.56, 2.845], [9.985, 7.662, 12.332], [6.023, 1.61, 10.658], [4.217, 12.832, 6.495], [7.433, 14.126, 12.141], [8.185, 11.613, 2.867], [2.319, 13.472, 2.762], [9.82, 6.743, 1.975], [7.683, 6.527, 9.171], [8.156, 2.147, 7.635]], "Te": [[5.741, 0.841, 4.09], [0.923, 11.235, 10.474], [9.937, 9.48, 4.142], [2.234, 6.521, 4.637], [14.235, 10.108, 4.473], [2.672, 0.265, 13.571], [12.74, 14.318, 9.542], [6.565, 13.297, 0.769], [14.399, 0.7, 1.964], [10.25, 6.978, 7.32], [9.257, 3.618, 5.456], [5.524, 3.147, 7.448], [14.281, 5.078, 1.084], [3.751, 9.061, 11.875], [13.441, 2.082, 12.684], [1.155, 2.958, 5.44], [9.16, 3.976, 9.699], [9.825, 11.182, 0.458], [2.739, 10.614, 7.535], [7.014, 12.164, 6.523], [2.82, 4.199, 12.757], [6.279, 2.41, 0.164], [4.449, 11.896, 3.851], [14.083, 8.086, 7.756], [4.927, 12.644, 10.29], [8.674, 13.586, 9.604], [11.01, 2.888, 1.694], [2.45, 5.309, 8.654], [13.101, 8.958, 0.772], [0.202, 6.777, 11.74], [11.127, 12.384, 6.595], [5.438, 8.343, 4.71], [2.296, 7.431, 0.66], [5.693, 5.74, 11.19], [7.63, 10.182, 12.213], [0.862, 13.904, 5.894], [11.264, 5.109, 12.587], [12.108, 1.495, 5.263], [9.872, 1.052, 12.602], [2.904, 3.076, 2.128], [13.219, 12.572, 13.452], [12.637, 5.702, 4.684], [1.843, 1.421, 9.665], [13.09, 4.079, 8.526], [6.092, 4.972, 3.324], [9.744, 14.0, 3.018], [7.863, 6.2, 0.011], [11.287, 10.579, 9.819], [5.801, 9.371, 1.119], [1.867, 11.439, 0.799], [5.618, 8.882, 8.632]]}}, "run_times": ["melt and quench on a learned NEP in LAMMPS, and an anneal on PET-MAD-S 1.6, 6 runs (100 atoms): 654 to 858 s each on 4 vCPUs (Intel Xeon).", "r²SCAN+rVV10 relaxation in VASP, 6 runs (100 atoms): 600 to 2,120 s each on 16 vCPUs (AMD EPYC, Intel Xeon).", "r²SCAN response to a field in VASP, with no result, 2 runs: 111 to 114 s each on 16 vCPUs (AMD EPYC).", "r²SCAN+rVV10 elastic constants in VASP, 6 runs (100 atoms): 810 to 2,460 s each on 16 vCPUs (AMD EPYC, Intel Xeon).", "HSE06 levels in VASP, 4 runs (100 atoms): 168 to 253 s each on 16 vCPUs (AMD EPYC, Intel Xeon).", "r²SCAN optical spectrum in VASP, 4 runs (100 atoms): 637 to 896 s each on 16 vCPUs (AMD EPYC, Intel Xeon).", "r²SCAN response to a field in VASP, 2 runs (100 atoms): 4,024 to 6,341 s each on 16 vCPUs (AMD EPYC).", "r²SCAN+rVV10 force constants in VASP (100 atoms): 572 s on 16 vCPUs (Intel Xeon)."]}